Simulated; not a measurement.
{"formula": "Bi2SiO5", "space_group": "Cmc2_1", "property": "point defect", "of": {"defect": "O vacancy", "site": ["O", "8b", 0.2512, 0.4864, 0.2248]}, "method": {"name": "r²SCAN supercell at one k-point, searched from several starting structures in PBEsol, corrected for its size, and set against HSE06's band edges", "program": "VASP 6.6.1, with our DFT code for the band edges and the permittivity, and pydefect 0.10.1 for the correction", "known_error": "Seven anion vacancies' levels were 0.6 eV from measured ones on average; formation energies were 0.5 eV off for Schottky and Frenkel pairs, nearly all in halides, and a like calculation of neutral oxygen vacancies was 0.8 eV off."}, "notes": ["In such a compound of Bi, HSE06's gap may be too wide as well as too narrow, and the levels' depths err with it. The edges' error also passes into the formation energies of charged states, and of those with a shallow or localised carrier.", "The remaining notes are on the crystal's structure and ground state.", "With spin–orbit coupling a gap in r²SCAN is usually too narrow, so it needn't be nearer the real one than the gap without."], "caution": "Some of these results are doubtful; see the notes after them.", "values": {"host_band_gap_eV": 4.02, "stable_charges": [2, 0], "further_charges_may_be_stable": true, "transition_levels": [{"charges": "+2/0", "above_valence_band_eV": 2.57, "below_conduction_band_eV": 1.45}], "formation_energy_with_fermi_level_at_valence_band_top_eV": {"+2": -3.51, "+1": -0.77, "0": 1.63}, "formation_energy_with_fermi_level_in_mid_gap_eV": 0.51, "growth_for_these_energies": {"favours_the_defect": "most", "chemical_potentials_from_elements_at_0_K_eV": {"O": -2.17}, "in_equilibrium_with": ["the phases into which the crystal would decompose, in its place", "elemental Bi", "solid Bi₄Si₃O₁₂ from the Materials Project"]}, "opposite_growth": {"chemical_potentials_from_elements_at_0_K_eV": {"O": -1.1}, "in_equilibrium_with": ["the phases into which the crystal would decompose, in its place", "O₂ gas at 1000 K and 1 bar"], "adds_to_formation_energy_eV": 1.07}, "capture_of_a_carrier": {"charge_before": 0, "captures": "hole", "zero_phonon_line_eV": 2.4, "relaxation_energy_eV": 1.01, "mean_phonon_energy_meV": 37, "huang_rhys_factor": 27.7, "classical_barrier_to_nonradiative_capture_eV": 0.48, "emission_peak_if_radiative_eV": 1.39, "emission_width_at_300_K_eV": 0.58}}, "structure": {"cell": {"a": 15.236, "b": 5.49, "c": 5.34}, "sites": [["Bi", "8b", 0.1654, 0.2186, 0], ["Si", "4a", 0, 0.3223, 0.4382], ["O", "4a", 0, 0.4777, 0.7036], ["O", "8b", 0.0909, 0.1741, 0.4179], ["O", "8b", 0.2512, 0.4864, 0.2248]], "relaxed_in": "r²SCAN", "starting_structure": "a calculated one from the Materials Project"}, "ground_state": {"method": "r²SCAN", "program": "our DFT code", "energy_above_hull_meV_per_atom": 11, "magnetic_order": "none"}, "notes_on_the_results": {"notes": ["Charges from +2 to 0 were calculated, in a supercell of 64 atoms whose images lie 9.7 Å apart. There, at one mean-value k-point, away from Γ, VASP relaxed eight defect structures with PBEsol, and then, with r²SCAN, the best at each charge that the defect held. A relaxation stops, often at its first step in the second functional, once it is predicted to gain under 4 meV more in the first or 8 meV in the second, and that gain is counted. One that runs out of steps may have up to 50 meV left. The size correction (after Kumagai and Oba) uses a static permittivity of 16 to 46 by axis. Of three sites it is on the one that is lowest at a charge of +2, by 2.14 and 3.65 eV in PBEsol. Its other charges were started only there, and on another site its levels may differ.", "Aligned by the mean electrostatic potential, HSE06's valence-band top lies 0.55 eV below r²SCAN's, and its conduction-band bottom 0.20 eV above r²SCAN's, whose gap is 3.27 eV with the supercell's settings. These values leave out spin–orbit coupling, which narrows the ground state's gap by 0.35 eV. Unless it is said below, a deep level stays put while those edges move, so its depth changes by that edge's shift.", "The level (+2/0) takes more than one electron at once (negative U), and there the charge +1 lies 0.17 eV higher.", "At a charge of +2, its 4 nearest Bi (at first 2.16 to 2.55 Å away) move about 0.25 Å outwards. At a charge of 0, its 4 nearest Bi (at first 2.16 to 2.55 Å away) move by up to 0.2 Å outwards and 0.3 Å inwards.", "These energies put the crystal 11 meV per atom above its competing phases of other formulas, which is within the functional's error, so it is taken as level with them, which narrows the chemical potentials' range or fixes them.", "At a charge of 0 the defect can capture a hole from the valence-band top, which frees 2.40 eV. The atoms then move, by 5.7 amu^½ Å in mass-weighted distance, and give 1.01 eV to phonons, so the emission peaks at 1.39 eV. Of that relaxation, 0.37 eV is the correction for the cell's size, mostly for the ions' polarisation beyond it. The motion and its forces are only those within the cell. By the forces that set off that motion, the phonons' mean energy is 37 meV, and so the Huang–Rhys factor is 28. That makes the band 0.45 eV wide at half its height in the cold, and 0.58 eV at 300 K. The two states' parabolas cross 0.48 eV up, which is the classical barrier to capture without light. Any error in HSE06's gap passes into these energies. This capture is at the level (+1/0), 2.40 eV above the valence-band top and 1.62 eV below the conduction-band bottom. That isn't among the levels above, since the state at a charge of +1 misses being stable by 0.17 eV where it comes nearest. In that state, with one unpaired electron and 53% of the atoms' spin on one Bi, its 4 nearest Bi (at first 2.16 to 2.55 Å away) move by up to 0.2 Å outwards and 0.1 Å inwards. Stiff modes rule the phonons' mean energy, so the Huang–Rhys factor is a lower bound. The hole is taken from its band's edge, though by this method it first traps itself in this crystal, by 0.32 eV, which would lower the zero-phonon line by as much. In our tests in GaN, this method's emission peaks were 0.15 to 0.9 eV too low.", "No run was made at a negative charge, since the search stops where PBEsol shows no level of the defect's own for more electrons, so such a state isn't ruled out.", "O₂ is taken as no richer than at 1000 K and 1 bar, and all else is at 0 K. With the Fermi level less than 1.76 eV above the valence-band top its energy is below zero, so it would form until it had pushed the Fermi level back.", "The remaining notes are on the crystal's structure and ground state.", "Without spin–orbit coupling, a wide gap in r²SCAN of an oxide of Bi is typically within about 10% of the measured edge of absorption."]}, "run_times": {"this_property": ["Our DFT code, HSE06 single point (16 atoms, 24 k-points): 20 s on 16 vCPUs (AMD EPYC).", "Our DFT code, r²SCAN single point with band energies (16 atoms, 100 k-points, bands at 4 k-points): 19 s on 4 vCPUs (AMD EPYC).", "Our DFT code, r²SCAN DFPT Γ-point phonons, permittivity and Born charges with their ground state (16 atoms, 36 k-points, 36-point k-mesh for the density and further k-points of its own for the field's response): 72 s on 4 vCPUs (AMD EPYC 9R05).", "Our DFT code, r²SCAN DFPT Γ-point phonons with their ground state (16 atoms, 200 k-points): 54 s on 16 vCPUs (AMD EPYC).", "pydefect, finite-size charge corrections, 10 runs: 2 to 3 s each on 4 vCPUs (AMD EPYC), summing to 21 s.", "Its runs, timed or not, include those on the perfect crystal, and any on an element, but not those behind its hull of competing phases."]}}